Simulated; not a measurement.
{"formula": "NiPS3", "space_group": "C2/m", "property": "relaxed structure and ground state", "method": {"name": "revPBE", "program": "dft", "in_general": "The crystal is relaxed with density functional theory in a plane-wave PAW code, using revPBE, a GGA functional, with spin. DFT starts from a learned potential's guess (PET-MAD or PET-OMat) where that lies near the starting structure, and from the starting structure too where the guess goes far. A few collinear magnetic orders are tried wherever a moment survives, and the relaxation keeps the starting symmetry unless such an order lowers it. All this is at 0 K, for perfectly ordered crystals, without zero-point energy, spin–orbit coupling, a Hubbard U or long-range dispersion forces."}, "caution": "Some of these results are doubtful; see the notes after them.", "values": {"volume_Å3_per_atom": 26.96, "density_g_per_cm3": 2.29, "formation_energy_eV_per_atom": -0.208, "band_gap_eV": 0.91, "least_direct_gap_eV": 0.98, "magnetic_order": "antiferromagnetic", "net_spin_moment_μB_per_formula_unit": 0.0, "largest_atomic_spin_moment_μB": 1.2}, "structure": {"cell": {"a": 5.884, "b": 10.193, "c": 9.521, "beta": 109.23}, "sites": [["Ni", "4g", 0, 0.1668, 0], ["P", "4i", 0.4352, 0, 0.8785], ["S", "4i", 0.2485, 0, 0.1701], ["S", "8j", 0.2618, 0.329, 0.1703]], "relaxed_in": "revPBE", "starting_structure": "a calculated one from the Materials Project", "before_relaxation": {"space_group": "C2/m", "cell": {"a": 5.82, "b": 10.084, "c": 6.896, "beta": 106.22}, "sites": [["Ni", "4g", 0, 0.1669, 0], ["P", "4i", 0.4448, 0, 0.8351], ["S", "4i", 0.2305, 0, 0.2293], ["S", "8j", 0.2492, 0.3271, 0.2292]]}}, "notes_on_the_results": {"notes": ["Relaxed NiPS₃: space group C2/m, 10 atoms in the primitive cell, 26.96 Å³ per atom, 2.29 g/cm³", "Neighbours: Ni has 6 S at 2.47 Å [NiS₆ octahedron, angles 86 to 96°]. P has 3 S at 2.06 Å and 1 P at 2.18 Å. S1 has 1 P at 2.06 Å and 2 Ni at 2.47 Å. S2 has 1 P at 2.06 Å and 2 Ni at 2.47 Å. The shortest Ni–Ni distance is 3.40 Å.", "The strongest bonds, judged by their lengths, form layers, and the shortest contact between those is S–S at 5.97 Å.", "DFT ends in this structure from a learned potential's guess, which lay near the starting structure.", "Formation energy: −0.208 eV per atom, from ferromagnetic fcc Ni (space group Fm-3m), black P (space group Cmce; measured enthalpies usually start from red P or else from white P, which lies higher) and orthorhombic S₈ (space group Fddd).", "Magnetism: antiferromagnetic, with no net moment. Spins are opposed in 1/3 of the Ni–Ni pairs at 3.40 Å. The spins form (110) layers 1.6 to 3.3 Å apart, two up and two down. The moments within atomic spheres, whose radii are about 0.4 of each atom's shortest bond and so grow with it, are Ni ±1.20; S1 ±0.08; S2 ±0.08 and 0.00 μB.", "This is the lowest state found from 16 collinear starts. On the structure relaxed from parallel spins, rougher runs with fewer k-points give the states these energies in meV per Ni, by the share of Ni–Ni pairs that are opposed: 1/3 at 3.40 Å and none at 9.13 Å, −91; this order (1/3 at 3.40 Å and half at 9.13 Å), −91; 1/3 at 3.40 Å and all at 9.13 Å, −91; all at 3.40 Å and all at 9.13 Å, −83; parallel, 0. With each relaxed and with the full k-points, this state lies 94 meV per Ni below parallel spins. The list leaves out further states, from −83 up.", "Band gap (revPBE): 0.91 eV, indirect. The least direct gap is 0.98 eV. That is in the zone of the magnetic cell, which is twice as large as the crystal's primitive cell and folds its bands."], "on_the_method": {"caveats": ["Its layers, chains or molecules are all but unbound in this functional, so its volume probably depends on where the relaxation stopped."]}}, "run_times": {"this_calculation": ["revPBE single point, 15 runs: from 4 s (10 atoms, 45 k-points, light settings) to 15 s (10 atoms, 180 k-points, spin-polarised, light settings) on 4 vCPUs (AMD EPYC), summing to 2.5 min.", "revPBE single point, 6 runs (spin-polarised): from 5 s (20 atoms, 24 k-points, light settings) to 15 s (10 atoms, 192 k-points) on 16 vCPUs (AMD EPYC), summing to 49 s.", "revPBE relaxation, 7 runs (spin-polarised): from 6 s (10 atoms, 75 k-points, 2 steps) to 59 s (20 atoms, 45 k-points, 11 steps) on 16 vCPUs, summing to 3.5 min.", "revPBE single point with band energies, 3 runs (20 atoms, 96 k-points, spin-polarised): from 33 s (bands at 60 k-points) to 56 s (bands at 152 k-points) on 16 vCPUs (Intel Xeon), summing to 2.1 min.", "Together these used 1.9 vCPU-hours."]}}